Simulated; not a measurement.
{"formula": "Cs3AgF5", "space_group": "P4/mbm", "property": "band gap", "method": {"name": "HSE06, without phonons or spin–orbit coupling", "program": "dft", "known_error": "We have no test on such magnets, and in our tests on 44 magnetic insulators of 3d metals HSE06 missed the measured gap by 0.7 eV on average."}, "notes": ["The least direct gap is taken within one spin.", "The remaining notes are on the crystal's structure and ground state.", "r²SCAN can choose the wrong magnetic order, or give one to a crystal that really has none."], "caution": "The crystal's structure or ground state is in some doubt; see the notes after the results.", "values": {"band_gap_eV": 2.97, "gap_type": "between opposite spins", "valence_top_at": "Z", "conduction_bottom_at": "R", "least_direct_gap_eV": 3.22, "least_direct_gap_at": "Γ", "sizes_of_the_largest_moments_within_atomic_spheres_μB": {"Ag": 0.57, "F": 0.11}}, "structure": {"cell": {"a": 7.82, "c": 6.872}, "sites": [["Cs", "2a", 0, 0, 0], ["Cs", "4h", 0.1732, 0.6732, 0.5], ["Ag", "2d", 0, 0.5, 0], ["F", "2b", 0, 0, 0.5], ["F", "8k", 0.3644, 0.8644, 0.2056]], "relaxed_in": "r²SCAN", "starting_structure": "a calculated one from the Alexandria database"}, "ground_state": {"method": "r²SCAN", "program": "dft", "energy_above_hull_meV_per_atom": 41, "band_gap_eV": 1.32, "magnetic_order": "ferromagnetic", "kind_of_order_is_decided_in_this_method": false}, "notes_on_the_results": {"notes": ["The valence top is in the majority spin, and the conduction bottom in the other.", "The remaining notes are on the crystal's structure and ground state.", "The magnetic order is undecided, since the lowest states are too close to rank with confidence."]}, "run_times": {"this_property": ["HSE06 single point with band energies (18 atoms, 3×3×3 k-mesh, bands at 7 k-points, spin-polarised): 68 s on 16 vCPUs (Intel Xeon)."]}}